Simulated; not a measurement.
{"formula": "HfPd9In2", "space_group": "P4/mmm", "property": "electric field gradients and quadrupole couplings", "method": {"name": "r²SCAN", "program": "our DFT code", "known_error": "In our tests on 74 crystals, 83 quadrupole couplings of various elements lay typically 10% from the measured ones, and within 25% four times in five, though small ones can be far off."}, "notes": ["The gradients are for atoms at rest. Vzz is the tensor's principal value of largest size. A coupling is the size of eQVzz/h, for the isotope's tabulated quadrupole moment Q (Stone, IAEA, INDC(NDS)-0833, 2021). A site's number counts its element's sites in the structure's order.", "Spin–orbit coupling is left out, which can move the gradients at and beside Hf and In. In our tests it moved some heavy elements' by next to nothing, and Bi's in Bi₂Se₃ by over half."], "caution": "Some of these results are doubtful; see the notes after them.", "values": {"sites": {"Hf": {"Vzz_1e21_V_per_m2": -0.53, "asymmetry": 0.0, "isotope": "177Hf", "quadrupole_coupling_size_MHz": 42.8, "highest_NQR_line_MHz": 9.18}, "Pd1": {"Vzz_1e21_V_per_m2": -10.8, "asymmetry": 0.0, "isotope": "105Pd", "quadrupole_coupling_size_MHz": 172, "highest_NQR_line_MHz": 51.6}, "Pd2": {"Vzz_1e21_V_per_m2": -4.38, "asymmetry": 0.39, "isotope": "105Pd", "quadrupole_coupling_size_MHz": 69.9, "highest_NQR_line_MHz": 20.4}, "Pd3": {"Vzz_1e21_V_per_m2": -5.24, "asymmetry": 0.0, "isotope": "105Pd", "quadrupole_coupling_size_MHz": 83.6, "highest_NQR_line_MHz": 25.1}, "Pd4": {"Vzz_1e21_V_per_m2": -8.07, "asymmetry": 0.01, "isotope": "105Pd", "quadrupole_coupling_size_MHz": 129, "highest_NQR_line_MHz": 38.6}, "In": {"Vzz_1e21_V_per_m2": 0.88, "asymmetry": 0.0, "Vzz_axis": "along c", "isotope": "115In", "quadrupole_coupling_size_MHz": 16.4, "highest_NQR_line_MHz": 2.73}}}, "structure": {"cell": {"a": 3.99, "c": 12.012}, "sites": [["Hf", "1a", 0, 0, 0], ["Pd", "1c", 0.5, 0.5, 0], ["Pd", "2e", 0, 0.5, 0.5], ["Pd", "2h", 0.5, 0.5, 0.3304], ["Pd", "4i", 0, 0.5, 0.1627], ["In", "2g", 0, 0, 0.3353]], "relaxed_in": "r²SCAN", "starting_structure": "a calculated one from the Alexandria database"}, "ground_state": {"method": "r²SCAN", "program": "our DFT code", "energy_above_hull_meV_per_atom": 12, "magnetic_order": "none"}, "notes_on_the_results": {"notes": ["At In, a coarser mesh of k-points changes the gradient by 8%.", "By Löwdin's projections, In's p orbital along the axis of Vzz holds 0.67 electrons, and the two across it 0.66 each on average. These counts move charge from anions to cations, so they compare only between sites with like neighbours, and to about 0.03 electron. In our tests an imbalance of under 0.2 electron followed the gradient poorly.", "The gradient at Pd1, Pd2, Pd3 and Pd4 is what is left of large parts that cancel. In our repeats of gradients over 0.3 × 10²¹ V/m² that passed our other checks, our DFT code's and VASP's sizes differed by over a quarter at 3 of 36 sites of Pd and 12 of 55 of Pt.", "At Hf, Pd1, Pd2, Pd3 and Pd4, a coarser mesh of k-points may change the gradient by up to a quarter, or by 0.04 × 10²¹ V/m² where it is small."]}, "run_times": {"this_property": ["Our DFT code, r²SCAN single point with electric field gradients (12 atoms, 968 k-points): 14 s on 16 vCPUs (AMD EPYC).", "Our DFT code, r²SCAN single point with electric field gradients (12 atoms, 486 k-points): 33 s on 4 vCPUs (AMD EPYC).", "Our DFT code, r²SCAN single point (12 atoms, 486 k-points): 43 s on 4 vCPUs (AMD EPYC).", "Together these used 8.8 vCPU-minutes."]}}